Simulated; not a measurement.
{"formula": "Ti3Fe2Co", "space_group": "P-3m1", "property": "Bader charges", "method": {"name": "r²SCAN, with Bader's analysis of the density", "program": "our DFT code", "known_error": "In our tests on over 100 crystals, our DFT code's and VASP's mean charges of an element differed by 0.01 e in the median, and by about 0.3 e at most, in perchlorates, where our DFT code's match a calculation with all the electrons."}, "notes": ["A Bader charge is not an oxidation state: in a salt it's usually smaller, and in an alloy it also counts how the atoms share the space.", "Our own script averages the atoms' charges, and gives any maximum of the density on a bond between two like atoms of a non-metal or metalloid to those atoms.", "Electrons between the atoms, as in an electride, count as an atom's unless the density has a maximum there.", "The remaining notes are on the crystal's structure and ground state.", "r²SCAN puts the magnetic metals Cr, Fe and Co too low in energy beside many of their compounds, so one that has been made can seem unstable, most of all where that element is among its competing phases.", "r²SCAN can give a metal moments that are too large, or that the real one lacks, and can choose the wrong order."], "structure": {"cell": {"a": 4.205, "c": 10.304}, "sites": [["Ti", "2c", 0, 0, 0.2478], ["Ti", "2d", "1/3", "2/3", 0.0818], ["Ti", "2d", "1/3", "2/3", 0.5837], ["Fe", "1a", 0, 0, 0], ["Fe", "1b", 0, 0, 0.5], ["Fe", "2d", "1/3", "2/3", 0.8326], ["Co", "2d", "1/3", "2/3", 0.3329]], "relaxed_in": "r²SCAN", "starting_structure": "a calculated one from the Alexandria database"}, "values": {"mean_charges_e": {"Ti": 1.28, "Fe": -1.28, "Co": -1.27}, "mean_basin_volumes_Å3": {"Ti": 9.8, "Fe": 16.5, "Co": 16.4}}, "ground_state": {"method": "r²SCAN", "program": "our DFT code", "energy_above_hull_meV_per_atom": 4, "magnetic_order": "ferrimagnetic"}, "run_times": {"this_property": ["Our DFT code, r²SCAN single point with Bader charges (12 atoms, 576 k-points, spin-polarised): 34 s on 16 vCPUs (AMD EPYC)."]}}